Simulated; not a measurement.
{"formula": "Ca2Au3Zn4Al", "space_group": "P-4m2", "property": "plasma frequency and Fermi velocity", "method": {"name": "r²SCAN", "program": "The DFT code and BoltzTraP2 26.3.1", "known_error": "In our tests on 28 metals, its plasma frequencies missed the measured ones by 13% in the median and were mostly too high, most of all in the magnets Fe and FeSn, at 1.7 and 2.6 times the measured."}, "notes": ["BoltzTraP2 interpolated the bands from 1656 irreducible k-points. The sums over the Fermi surface are at 300 K, without spin–orbit coupling. The plasma frequency is Drude's, unscreened. All electrons are taken to have one mean free path λ, which isn't calculated. Correlations that make electrons heavier are left out."], "values": {"plasma_frequency_eV": 5.62, "rms_fermi_velocity_1e5_m_per_s": 7.23, "resistivity_times_mean_free_path_1e-16_ohm_m2": 12.1, "lowest_plasma_frequency_eV": 3.96, "highest_plasma_frequency_eV": 6.29, "resistivity_times_mean_free_path_along_best_axis_1e-16_ohm_m2": 9.84, "resistivity_times_mean_free_path_along_worst_axis_1e-16_ohm_m2": 22.9}, "structure": {"cell": {"a": 4.123, "c": 11.479}, "sites": [["Ca", "2g", 0, 0.5, 0.2484], ["Au", "1a", 0, 0, 0], ["Au", "2g", 0, 0.5, 0.6403], ["Zn", "1c", 0.5, 0.5, 0.5], ["Zn", "1d", 0, 0, 0.5], ["Zn", "2g", 0, 0.5, 0.8611], ["Al", "1b", 0.5, 0.5, 0]], "relaxed_in": "r²SCAN", "starting_structure": "a calculated one from the Alexandria database"}, "ground_state": {"method": "r²SCAN", "program": "dft", "energy_above_hull_meV_per_atom": 42, "magnetic_order": "none"}, "notes_on_the_results": {"notes": ["The plasma frequency is 6.29 eV in the ab plane and 3.96 along c, with a root mean square of 5.62. On their own k-mesh, these sums have 0.45 states per eV and atom at the Fermi level.", "The resistivity times λ is 9.84 × 10⁻¹⁶ Ω m² in the ab plane and 22.9 along c, with a harmonic mean of 12.1."]}, "run_times": {"this_property": ["r²SCAN single point with band energies (10 atoms, 256 k-points, bands at 50 k-points): 31 s on 4 vCPUs (AMD EPYC).", "r²SCAN single point with band energies, 9 runs (10 atoms, 256 k-points): from 18 s (bands at 105 k-points) to 34 s (bands at 320 k-points) on 16 vCPUs (AMD EPYC), summing to 4.3 min.", "BoltzTraP2, band interpolation and Boltzmann transport, 5 runs (10 atoms, 9 bands): from 11 s (270 irreducible k-points) to 39 s (1,656 irreducible k-points) on 4 vCPUs (AMD EPYC), summing to 1.7 min.", "Together these used 77 vCPU-minutes."]}}